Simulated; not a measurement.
{"formula": "RbMnCl3·2H2O", "space_group": "P-1", "property": "Bader charges", "method": {"name": "r²SCAN+U (U = 1.7 eV on Mn), with Bader's analysis of the density", "program": "our DFT code", "known_error": "In our tests on over 100 crystals, our DFT code's and VASP's mean charges of an element differed by 0.01 e in the median, and by about 0.3 e at most, in perchlorates, where our DFT code's match a calculation with all the electrons."}, "notes": ["A Bader charge is not an oxidation state: in a salt it's usually smaller, and in an alloy it also counts how the atoms share the space.", "Our own script averages the atoms' charges, and gives any maximum of the density on a bond between two like atoms of a non-metal or metalloid to those atoms.", "The remaining notes are on the crystal's structure and ground state.", "In our tests on five chlorides and bromides, the gap in r²SCAN with a U was up to 1.5 eV too narrow.", "r²SCAN+U can choose the wrong magnetic order, or give one to a crystal that really has none."], "caution": "The crystal's structure or ground state is in some doubt; see the notes after the results.", "values": {"mean_charges_e": {"Rb": 0.88, "Mn": 1.52, "O": -1.26, "H": 0.62, "Cl": -0.78}, "mean_basin_volumes_Å3": {"Rb": 27.5, "Mn": 10.9, "O": 18.2, "H": 2.2, "Cl": 31.8}}, "structure": {"cell": {"a": 6.57, "b": 7.039, "c": 8.996, "alpha": 91.42, "beta": 108.14, "gamma": 113.24}, "sites": [["Rb", "2i", 0.235, 0.4219, 0.1791], ["Mn", "2i", 0.0054, 0.1689, 0.6707], ["O", "2i", 0.2232, 0.032, 0.8222], ["O", "2i", 0.2274, 0.7194, 0.4944], ["H", "2i", 0.2438, 0.0172, 0.9328], ["H", "2i", 0.2141, 0.6686, 0.5926], ["H", "2i", 0.3632, 0.0333, 0.8059], ["H", "2i", 0.3941, 0.7727, 0.5078], ["Cl", "2i", 0.2614, 0.2075, 0.5022], ["Cl", "2i", 0.2481, 0.5354, 0.818], ["Cl", "2i", 0.2533, 0.9204, 0.1616]], "relaxed_in": "r²SCAN+U (U = 1.7 eV on Mn)", "starting_structure": "a calculated one from the Alexandria database"}, "ground_state": {"method": "r²SCAN+U", "program": "our DFT code", "energy_above_hull_meV_per_atom": 0, "magnetic_order": "antiferromagnetic"}, "notes_on_the_results": {"notes": ["The remaining notes are on the crystal's structure and ground state.", "The crystal's relaxation moved far from the starting structure."]}, "run_times": {"this_property": ["Our DFT code, r²SCAN+U single point with Bader charges (44 atoms, 72 k-points, spin-polarised): 85 s on 16 vCPUs (Intel Xeon)."]}}